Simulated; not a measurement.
{"formula": "Mg2VO3", "space_group": "P-3m1", "property": "band gap and magnetic moments under pressure", "method": {"name": "r²SCAN+U (U = 1 eV on V), from cells of slightly less and more volume with the shape and atoms relaxed, at 0 K", "program": "dft", "known_error": "In our tests of r²SCAN on nine mostly stiff crystals without moments, the gap's dE/d ln V was on average 1.0 eV from the measured one and its dE/dP 7 meV per GPa, though a soft crystal's error per GPa can be many times that, and those tests say nothing of a magnet's slopes."}, "notes": ["The remaining notes are on the crystal's structure and ground state.", "In our tests on oxides, the gap in r²SCAN with a U missed measured ones by 0.5 eV on average, and was about as often too wide as too narrow.", "r²SCAN+U can choose the wrong magnetic order, or give one to a crystal that really has none."], "caution": "The crystal's structure or ground state is in some doubt; see the notes after the results.", "values": {"gap_slope_with_pressure_meV_per_GPa": 36.8, "gap_slope_with_log_volume_eV": -6.32, "least_direct_gap_slope_with_log_volume_eV": -6.8, "log_moment_slope_with_log_volume": 0.3, "hydrostatic_bulk_modulus_GPa": 172}, "structure": {"cell": {"a": 2.983, "c": 7.427}, "sites": [["Mg", "2d", "1/3", "2/3", 0.3367], ["V", "1a", 0, 0, 0], ["O", "1b", 0, 0, 0.5], ["O", "2d", "1/3", "2/3", 0.8229]], "relaxed_in": "r²SCAN+U (U = 1 eV on V)", "starting_structure": "a calculated one from the Open Quantum Materials Database"}, "ground_state": {"method": "r²SCAN+U", "program": "dft", "energy_above_hull_meV_per_atom": 0, "band_gap_eV": 2.45, "magnetic_order": "antiferromagnetic"}, "notes_on_the_results": {"notes": ["With 2% less and more volume (steps of 0.02 in ln V), and the shape and atoms relaxed, in the same magnetic order, the pressure changes by +3.58 and −3.30 GPa, which is a bulk modulus of 172 GPa. Each 1% of volume changes a by 0.36% and c by 0.29%.", "The r²SCAN+U gap changes by +128 meV when squeezed and by −125 meV when stretched, so dE/d ln V is −6.32 eV and dE/dP is 36.8 meV per GPa.", "The least direct gap changes by +138 meV when squeezed and by −134 meV when stretched, so its dE/d ln V is −6.80 eV and its dE/dP is 39.5 meV per GPa.", "The integral of the spin density's size, which is 0.47 μB per atom, changes by −0.61% when squeezed and by +0.58% when stretched, so d ln m/d ln V is 0.30.", "The remaining notes are on the crystal's structure and ground state.", "The lowest calculated mixture of competing phases rests on the fitted energy of V, with which that metal's compounds are usually off by 0.1 eV for each of its atoms, and seldom by over 0.3. Alloys and other metal-rich compounds of V are left out in r²SCAN+U, and one of them might lower the mixture.", "A non-collinear magnetic order, of which none was calculated, is likely to be lower.", "In its magnetic order, a distortion strains the crystal by up to 0.3% and shifts atoms by up to 0.05 Å, which is averaged out in the structure that is given."]}, "run_times": {"this_property": ["r²SCAN+U relaxation in a fixed cell, 7 runs (24 atoms, 160 k-points, spin-polarised): from 60 s (2 steps) to 3.6 min (4 steps) on 16 vCPUs, summing to 12 min.", "r²SCAN+U single point with band energies, 3 runs (24 atoms, 160 k-points, spin-polarised): from 33 s (bands at 51 k-points) to 42 s (bands at 60 k-points) on 16 vCPUs, summing to 1.9 min.", "Together these used 3.8 vCPU-hours."]}}